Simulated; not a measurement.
{"what": "Modifying a surface, as before an etch: O replaced by 2 Cl, on bare bixbyite In₂O₃(111)", "coverage": "9 exchanges in the cell, which is 5.1 per nm², or 9 for each (1×1) cell of the unreconstructed face", "series": "The coverage changes, through 1, 3, 6, 9 and 12 in the cell.", "method": "Plane-wave PAW DFT in our DFT code, with a smooth cutoff centred on 570 eV, a Γ-centred 2×2 mesh, a dipole correction, and Gaussian smearing of 0.02 eV, extrapolated to zero. Slabs and gases were relaxed in r²SCAN+rVV10. RPBE, rev-vdW-DF2 and HSE06 are single points on the r²SCAN+rVV10 structures and lattice, and of those only rev-vdW-DF2 has dispersion. The cell keeps the untreated lattice, so a modified layer can be strained. Energies have no zero-point, thermal or spin–orbit terms, and none is a barrier. Each slab's energy had a search for lower electronic states, spin-polarised ones included (a lighter one in HSE06). Each gas is the lowest of a few shapes, in each functional's own lowest spin, which needn't be the measured ground state.", "starting_surface": "In₄₈O₇₂, over 177.7 Å². The slab was cut from the bulk crystal, with 3 trilayers, of which the lowest is held. Its back is bare and relaxed.", "search": "Basin hopping with short anneals, on the learned potentials PET-MAD-XS and PET-MAD-S (1.6), which have no spin, tried 13,991 structures, with the added atoms on the surface, in its bonds and beneath it. From the lowest, 400 more were tried on another learned potential. The lowest structures at a neighbouring coverage (after a further search) and with other added elements were also tried here, first on a learned potential. The surface's own atoms could move, but none was added or lost beyond the exchange, which fixes only the net composition. A structure didn't count if a molecule had come off, if two like added atoms had bonded, if one lay among the held atoms, or if it stood over 6 Å above the starting top. DFT calculated 20 of them and relaxed 10, with PET-MAD-S choosing the optimiser's steps. The lowest in this cell needn't be the real surface's form, nor one that it can reach.", "known_errors": "This surface's values haven't been checked against measurements. On elemental metals, r²SCAN+rVV10 overbound 14 measured adatoms by a mean 12% of their bonds (0.41 eV), and RPBE erred by 5%. Against nine measured enthalpies of reactions among main-group gases, the bare electronic energies were off by a mean 2% (0.16 eV) in r²SCAN+rVV10, 8% in RPBE, 5% in rev-vdW-DF2 and 2% in HSE06. Against four of tungsten's fluorides, which also lack spin–orbit coupling, r²SCAN+rVV10 overbound by a mean 7% (0.9 eV). Removal energies haven't been checked against measurements, and aren't etch rates. They can jump by several eV between coverages, with how well the hole heals. Of about 1,600 whose remaining atoms another calculation also reached, a fifth were over 10% lower with the rest in its lowest known form. RPBE's removal energies can be far below the others'. In one test each on Si, TiN and HfO₂, relaxing the slabs in RPBE at its own volume raised them by 1, 5 and 19% (up to 0.65 eV), which closed under a fifth of that difference. A second search, twice as hard and from another seed, ended over 0.05 eV a cell above or below the first in 3 of 78 plain overlayers, and in 33 of 76 rebuilt layers. Those 33 differed by a median 3% of the mean reaction energy (0.04 eV), and four by over 10%. On the same structures and one k-point, VASP differed from our DFT code by a mean 0.7% in both 173 reaction energies (0.01 eV) and 100 removal energies (0.03 eV). Lower structures can still have been missed. A rebuilt layer's shift of levels depends on the structure that its search ended in, which all the methods share. In 76 such layers a second search moved it by a mean 22% (0.24 eV) in r²SCAN+rVV10, and by up to 2 eV, with a change of sign. It moved 78 plain overlayers' shifts by a mean 4%, and seven of those by 0.05 to 0.5 eV.", "lowest_structure_in_r²SCAN+rVV10": "Back bonds broken in the cell, besides those of the atoms that were exchanged: 3. Added atoms that lie beneath a neighbour: 0. Atoms other than H, N, O, S and halogens that lie over 1.2 Å from the starting places that they best match: 1 In (up to 6.8 Å; 1 lifted by over 1.5 Å, and at most 3.3). New bonds among the surface's own atoms: 3 In–O.", "reaction_energies_eV (negative is downhill)": [{"reaction": "O(surface) + 2 HCl(g) → 2 Cl(surface) + H₂O(g)", "mean_from_the_starting_surface": {"r²SCAN+rVV10": -1.96, "RPBE": -1.1, "rev-vdW-DF2": -1.71, "HSE06": -1.65}, "methods_on_its_sign": "they agree", "mean_from_6_to_9_in_the_cell": {"r²SCAN+rVV10": -1.08, "RPBE": -0.58, "rev-vdW-DF2": -1.01, "HSE06": -0.94}}, {"reaction": "O(surface) + Cl₂(g) → 2 Cl(surface) + 1/2 O₂(g)", "mean_from_the_starting_surface": {"r²SCAN+rVV10": -1.39, "RPBE": -0.55, "rev-vdW-DF2": -1.0, "HSE06": -0.99}, "methods_on_its_sign": "they agree"}], "taking_off_an_atom": {"about": "The energy to take one atom of the surface into the gas, alone or with ligands from within 5 Å. PET-MAD-S ranked up to 12 unlike atoms that have enough within that reach, mostly with only their own and the nearest others, and DFT relaxed what the easiest of those left behind. That had no further search, so each value is an upper bound on its reaction's energy in this cell. A lone atom was taken from a modified site. Bonds and moves are net changes, since a like atom can drop into the hole. Only these products were tried.", "from_this_surface": [{"leaves_as": "InCl₃(g)", "its_unpaired_electrons_in_r²SCAN+rVV10": 0, "energy_eV": {"r²SCAN+rVV10": 1.08, "RPBE": -0.17, "rev-vdW-DF2": 0.89, "HSE06": 0.33}, "methods_on_the_sign": "they disagree, though the two with dispersion agree", "bonds_cut": {"In–O": 1}, "its_ligands": "It had 3 of its 3 ligands already.", "atoms_tried": 12, "largest_move_of_the_rest_Å": 0.32}]}, "the_modified_layer": {"about": "All in r²SCAN+rVV10, as means over each group. For the surface's own atoms, two numbers are the values before and after the modification. Bonds are judged by distance. A back bond joins two of the starting surface's atoms, other than H and terminal groups, and counts as broken once it's 25% longer or another atom has gone into it. ICOHP (more negative for a stronger covalent bond, and not a bond energy) and the bond order ICOBI come from our DFT code's own, still provisional projection, and compare only between bonds of the same elements. Bader's charges are left out where their basins are in doubt. Löwdin's depend on the projection, and show only trends.", "added_atoms": [{"atoms": "12 Cl, bonded to 3 In", "height_over_those_Å": 1.7, "Bader_charge_e": -0.61, "Löwdin_charge_e": -0.18, "Cl–In": {"length_Å": 2.691, "range_Å": [2.51, 2.98], "ICOHP_eV": -2.59, "ICOBI": 0.35}}, {"atoms": "3 Cl, bonded to 2 In", "height_over_those_Å": 1.31, "Bader_charge_e": -0.57, "Löwdin_charge_e": -0.18, "Cl–In": {"length_Å": 2.518, "range_Å": [2.48, 2.55], "ICOHP_eV": -3.85, "ICOBI": 0.52}}, {"atoms": "3 Cl, bonded to 1 In", "height_over_those_Å": 0.71, "Bader_charge_e": -0.59, "Löwdin_charge_e": -0.34, "Cl–In": {"length_Å": 2.341, "ICOHP_eV": -5.59, "ICOBI": 0.82}}], "lowest_and_highest_added_atom_over_the_starting_top_Å": [-2.39, 3.3], "mean_distance_to_the_nearest_like_added_atom_Å": {"Cl": 3.37}, "the_surface's_atoms": [{"atoms": "3 In, bonded to 1 Cl of the added atoms", "rise_Å": -0.1, "Bader_charge_e": [1.95, 1.93], "change_of_Löwdin_charge_e": -0.06, "back_bonds_an_atom": {"before": 6.0, "kept": 5.0, "lost_in_the_exchange": 1.0}, "kept_back_bonds": {"to": "O", "length_Å": [2.189, 2.137], "ICOHP_eV": [-3.47, -3.82], "ICOBI": [0.408, 0.437]}}, {"atoms": "6 In, bonded to 2 Cl of the added atoms", "rise_Å": 0.06, "Bader_charge_e": [1.91, 1.9], "change_of_Löwdin_charge_e": -0.13, "back_bonds_an_atom": {"before": 5.3, "kept": 4.2, "lost_in_the_exchange": 1.2, "new": {"O": 0.2}}, "kept_back_bonds": {"to": "O", "length_Å": [2.187, 2.201], "ICOHP_eV": [-3.48, -3.35], "ICOBI": [0.431, 0.409]}}, {"atoms": "9 In, bonded to 3 Cl of the added atoms", "rise_Å": 0.02, "Bader_charge_e": [1.91, 1.88], "change_of_Löwdin_charge_e": -0.18, "back_bonds_an_atom": {"before": 5.2, "kept": 3.4, "broken": 0.2, "lost_in_the_exchange": 1.6, "new": {"O": 0.1}}, "kept_back_bonds": {"to": "O", "length_Å": [2.184, 2.18], "ICOHP_eV": [-3.45, -3.51], "ICOBI": [0.425, 0.426]}}, {"atoms": "1 lifted In, bonded to 3 Cl of the added atoms", "rise_Å": 3.32, "Bader_charge_e": [1.91, 1.69], "change_of_Löwdin_charge_e": -0.31, "back_bonds_an_atom": {"before": 5.0, "kept": 0.0, "broken": 1.0, "lost_in_the_exchange": 4.0, "new": {"O": 1.0}}}], "broken_back_bonds_in_the_cell": 3}, "levels_eV": {"about": "The edges are the highest filled and lowest empty levels on the mesh, from the vacuum over the top face. The whole slab's are often states of its untreated back, so the upper half's take only levels with a third or more of their weight above about the starting slab's middle, and can jump by 1 eV or more as a level crosses that share. They are a thin slab's, which may be surface states, and aren't the bulk's ionisation energy or electron affinity.", "edges": {"r²SCAN+rVV10": {"before": {"whole_slab": [-6.5, -5.09], "upper_half": [-6.5, -5.09]}, "after": {"whole_slab": [-7.93, -6.63], "upper_half": [-7.93, -5.4]}}, "HSE06": {"before": {"whole_slab": [-7.18, -4.8], "upper_half": [-7.18, -4.8]}, "after": {"whole_slab": [-8.56, -6.44], "upper_half": [-8.56, -5.18]}}}, "rise_of_the_vacuum_level_over_the_held_atoms'_potential": {"r²SCAN+rVV10": 1.72, "RPBE": 1.72, "rev-vdW-DF2": 1.56, "HSE06": 1.83}}, "other_structures": {"others_that_r²SCAN+rVV10_relaxed_to_within_0.01_to_0.2_eV_a_cell": 1}, "structure": {"about": "Relaxed in r²SCAN+rVV10, in Cartesian Å, and without its 40 deepest atoms.", "cell": [[14.324, 0.0, 0.0], [-7.162, 12.405, 0.0], [0.0, 0.0, 27.0]], "added": ["Cl 1.42 2.74 13.24", "Cl -3.48 12.06 13.22", "Cl 5.27 3.16 12.91", "Cl 1.84 5.11 10.75", "Cl 10.80 2.01 10.74", "Cl -3.65 8.28 10.72", "Cl 1.87 11.27 10.70", "Cl 5.43 11.31 10.61", "Cl -5.48 11.46 10.58", "Cl -0.20 1.95 10.56", "Cl -1.75 11.24 10.54", "Cl 0.09 8.24 10.54", "Cl -1.69 5.12 10.53", "Cl 7.22 2.19 10.43", "Cl 8.83 5.22 10.29", "Cl 6.95 8.26 10.28", "Cl 5.34 5.15 10.21", "Cl 6.94 6.09 7.55"], "others": ["In 3.41 1.83 12.41", "O 3.34 1.92 10.19", "O 3.75 8.19 9.39", "In 1.74 2.99 9.26", "In 10.74 0.02 9.20", "In 8.93 9.29 9.13", "In 4.98 2.96 9.08", "In 9.10 3.05 9.01", "In 3.44 6.16 8.93", "In 7.11 12.38 8.87", "In -0.02 12.38 8.84", "In -1.76 9.37 8.83", "In 3.50 0.03 8.81", "In 10.66 6.19 8.81", "In -0.17 6.14 8.80", "In 1.95 9.15 8.80", "In 5.30 9.38 8.73", "In -1.71 3.08 8.66", "O 5.30 0.99 8.49", "O 10.82 4.04 8.39", "O -1.91 7.32 8.34", "O 0.22 10.32 8.32", "O 9.07 0.92 8.28", "O 1.61 6.99 8.28", "O -3.74 10.35 8.25", "O 3.25 4.04 8.22", "O 0.17 3.99 8.20", "O 3.62 10.66 8.11", "O 12.51 0.96 8.06", "O 1.64 1.01 8.04", "O 7.17 10.42 8.03", "O 9.39 7.68 7.98", "O 5.55 3.20 7.00", "O 8.71 3.23 6.95", "O 3.81 6.41 6.75", "O 6.91 0.03 6.62", "O -1.64 9.47 6.58", "O 5.20 9.05 6.57", "O 10.86 5.93 6.53", "O 1.91 9.05 6.53", "O -0.27 6.20 6.51", "O -3.35 12.36 6.50", "O -1.84 3.32 6.44", "In 3.81 4.28 6.15", "In 8.69 1.14 6.12", "In 0.26 10.41 6.12", "In 1.75 6.94 6.12", "In -1.99 7.39 6.11", "In 9.05 7.02 6.04", "In -3.55 10.31 6.01", "In 3.54 10.35 5.98", "In 0.05 4.16 5.97", "In 5.36 1.28 5.89", "In 10.52 3.99 5.88", "In 7.12 4.09 5.87", "In 6.89 10.18 5.85", "In 2.05 0.85 5.82", "In 12.56 1.33 5.81", "In 5.49 7.14 5.70", "O -5.62 11.13 5.51", "O 5.32 11.67 5.51", "O 0.31 1.94 5.50", "O 1.95 4.86 5.33", "O 2.01 11.65 5.32", "O 10.51 1.84 5.25", "O -3.90 8.36 5.25", "O 7.43 8.14 5.24", "O 3.50 2.38 5.24", "O 8.72 5.18 4.96", "O 5.47 5.09 4.94", "O 7.18 2.18 4.93"]}, "beyond_DFT": {"method": "The RPA is exact exchange and the random-phase approximation's correlation on PBEsol's orbitals, in our DFT code, as single points without spin on the r²SCAN+rVV10 structures, and rSE adds renormalised single excitations. The slabs have one shifted k-point, or 2×2 where that needed a large correction, and 10 Å or more of vacuum, and the response a cutoff of 200 eV, with our DFT code's own corrections for the mesh and that cutoff. A 2×2 mesh moved three such energies by at most 2%, and six with large corrections by 1 to 22% (about 0.02 eV at most). 400 eV moved three on Si(100) by about 1%. These values haven't been checked against measurements.", "k_mesh": "1×1", "reaction": "O(surface) + 2 HCl(g) → 2 Cl(surface) + H₂O(g)", "mean_from_the_starting_surface_eV": {"RPA": -1.67, "RPA+rSE": -1.66}}, "run_times": ["r²SCAN+rVV10 relaxation of the starting surface in our DFT code, with other functionals' single points (120 atoms): 1,735 s on 16 vCPUs (Intel Xeon).", "r²SCAN+rVV10 relaxations of a gas in our DFT code, with other functionals' single points, 5 runs (2 to 4 atoms): 93 to 800 s each on 8 vCPUs (AMD EPYC, Intel Xeon).", "relaxations with the treatment undone, on the learned potential PET-MAD-S (1.6): 146 s on 16 vCPUs (AMD EPYC 9755).", "HSE06 single points in our DFT code, from r²SCAN+rVV10's states (120 atoms): 53 s on one H200.", "basin hopping on the learned potentials PET-MAD-XS and PET-MAD-S (1.6), 4 runs (129 atoms): 3,924 to 6,022 s each on 16 vCPUs (AMD EPYC, Intel Xeon).", "random changes to structures, with no calculation, 2 runs: 6 to 7 s each on 4 vCPUs (Intel Xeon).", "relaxations with a learned potential, and not DFT, 4 runs (129 atoms): 2 to 37 s each on one shared H100.", "r²SCAN+rVV10 relaxations of a coverage's candidates in our DFT code, with other functionals' single points (129 atoms): 3,057 s on 16 vCPUs (AMD EPYC).", "r²SCAN+rVV10 relaxations of the surfaces that products leave behind, in our DFT code, with other functionals' single points (125 atoms): 641 s on 16 vCPUs (AMD EPYC).", "HSE06 single points in our DFT code, from r²SCAN+rVV10's states (129 atoms): 6,091 s on 32 vCPUs (Intel Xeon).", "the RPA on PBEsol's orbitals, in our DFT code, 4 runs (2 to 129 atoms): 12 to 117 s each on one H100."]}